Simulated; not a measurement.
{"film": "amorphous InGaZnO₄ of low density (4.75 g/cm³)", "defect": "an oxygen vacancy", "method": "Plane-wave PAW DFT in VASP 6.6.1, with the potentials In_d, Ga_d_GW, Zn, O and H, at 450 eV, in a periodic amorphous cell of about 72 metal atoms, made self-consistent at the one k-point (¼, ¼, ¼). Each run begins with a rough one in PBEsol, which in a charged cell gives a BRMIX warning, as it starts from neutral atoms. Every run is a single point at a structure that r²SCAN relaxed in our DFT code, in a cell that a learned potential had quenched. A defect's structure is a minimum from a search about one site. It needn't be the lowest there, nor its charge the stable one. The cell has one defect for about 100 O, and a uniform background cancels any charge. Its O are matched to the perfect film's by the least movement, which also names any vacant site, and a distance from the defect is from the nearest of that site and its H. r²SCAN and LAK are meta-GGAs, and HSE06 is a screened hybrid. A quadrupole coupling, as NMR sees it, is C_Q = eQV_zz/h, where V_zz is the largest principal value in size of the electric field gradient at the nucleus, with the atoms at rest and no spin. η is that tensor's asymmetry, from 0 to 1, and near 1 the sign of C_Q means little. Q is 2.85783 for ²H, −25.58 for ¹⁷O, 772 for ¹¹⁵In, 107 for ⁷¹Ga and 122 for ⁶⁷Zn, in mb (Pyykkö, Mol. Phys. 116, 1328, 2018), the last good to 8%. The cores are frozen, so their polarisation is left out. The atoms described are any H, any hydroxyl's O, the nearest metal to any H on metal and, where electrons are trapped, the nearby metal or pair of metals whose spheres gain most s electrons in r²SCAN. Beside an H, those must also match the metals that hold the electrons in our DFT code. If that leaves no O or no metal, the most changed one is added, which is that within 4 Å whose 1s level the defect moves most, up or down. In, Ga and Zn count as bonded to O within 2.65, 2.35 and 2.5 Å, and to H within 2.45, 2.2 and 2.25, and H to O within 1.3.", "film's_making": "The film is modelled by 8 cubic, periodic and stoichiometric cells of 168 atoms, with no surface and no hydrogen of their own. A learned potential cooled each from a melt, at 10 K/ps from 1,900 to 700 K, in a swollen box that it then released, which left it less dense, with wider voids. r²SCAN relaxed the cells to zero pressure, though a cube keeps a shear stress of about 1 GPa, and aged them: it put a vacancy (neutral, and +2) or a proton at each O, or a hydride beside each metal atom, relaxed, undid that and relaxed again, and kept any form that was over 0.04 eV lower with no O–O or metal–metal bond. A wider search can still find lower ones. A sputtered or ALD film isn't made so, and its structure may differ.", "known_errors": "Against PySCF's r²SCAN with all electrons in 11 small molecules, the gradients at In, Ga and Zn were on average 10 to 12% too small with the usual potentials, and 2 to 4% with semicore ones, which free the next s and p shells. With either they were about 4% too small at O, and 3% too large at H. In four cells of amorphous InGaZnO₄, semicore potentials raised In's by 10%, Ga's by 9% and Zn's by 4%. No value here is corrected for that. In five defects' cells with the usual potentials, a cutoff of 600 eV or four k-points moved an element's in r²SCAN by under 1% on average. No larger cell was tried, and no second code has repeated a film.", "lab_check": "Against seven measured couplings of Zn, Ga and O in crystalline oxides and hydroxides, r²SCAN's median miss was 20%, which misses our bar of 15%, LAK's 20% and HSE06's 18%. r²SCAN's were 20 to 26% too small at three Ga, 43% at the one Zn, and up to 17% too large at three O. With semicore potentials, which we tried afterwards, its median miss was 18%. We found none at In or H, or in a film.", "series": "Quadrupole couplings: oxygen vacancies in amorphous InGaZnO₄ of low density (4.75 g/cm³)", "cell": {"name": "cell 6, site 164", "atoms_with_no_defect": "In24 Ga24 Zn24 O96", "side_Å": 13.84, "film's_density_g/cm³": 4.75}, "charge": "+2", "metals_about_the_vacant_site_in_the_perfect_film": "In3", "atoms_within_4_Å_of_the_defect_or_described_below,_by_their_numbers_in_this_cell,_xyz_in_Å": "the vacant site: 0.00 0.00 0.00; In 17: 0.51 -0.83 2.00; In 16: -2.06 0.84 0.61; O 112: -0.01 -2.35 -0.69; O 125: -0.83 0.80 2.23; In 20: 1.20 2.06 -0.95; O 144: -0.89 2.39 -0.43; O 155: 2.42 0.27 1.16; O 157: -1.21 -2.06 1.89; Ga 39: 1.69 -2.86 -0.15; O 138: 0.32 1.69 -2.88; O 103: -3.28 -0.17 -0.66; O 122: 2.73 0.91 -1.83; O 161: -0.86 -1.00 -3.17; O 114: 1.90 -2.39 1.59; O 74: 1.81 3.05 0.78; Zn 56: 0.74 -0.13 -3.59; Ga 46: -0.68 -2.67 -2.43; O 118: 2.88 -2.06 -1.32; In 13: -1.67 -3.40 0.33; In 7: 3.83 -0.30 -0.50", "about_this_form": ["A wider search in r²SCAN has since found a lower form at this site and charge.", "The film doesn't go back once this defect is undone, so its changes include a lasting rearrangement."], "nuclei": [{"nucleus": "¹⁷O of atom 125", "is": "the most changed O within 4 Å", "neighbours_(and_how_many_O_each_metal_has)": "Zn at 2.03 Å (5 O), In at 2.04 Å (4 O), In at 2.13 Å (5 O)", "from_the_defect_Å": 2.52, "in_the_perfect_film": "Zn at 1.91 Å (4 O), In at 2.10 Å (5 O), In at 2.19 Å (6 O)", "moved_from_there_Å": 0.46, "in_the_perfect_film_in_r²SCAN": {"C_Q_MHz": 4.11, "η": 0.65}, "C_Q_MHz": {"r²SCAN": 6.51, "LAK": 6.04, "HSE06": 6.82}, "η": {"r²SCAN": 0.39, "LAK": 0.43, "HSE06": 0.38}}, {"nucleus": "¹¹⁵In of atom 16", "is": "the most changed metal within 4 Å", "neighbours": "O at 2.03, 2.04, 2.20 and 2.22 Å; nearest metal In at 3.27 Å", "from_the_defect_Å": 2.3, "in_the_perfect_film": "O at 2.05, 2.10, 2.12, 2.20 and 2.41 Å; nearest metal In at 3.07 Å", "moved_from_there_Å": 0.18, "in_the_perfect_film_in_r²SCAN": {"C_Q_MHz": -257, "η": 0.94}, "C_Q_MHz": {"r²SCAN": -434, "LAK": -428, "HSE06": -467}, "η": {"r²SCAN": 0.56, "LAK": 0.56, "HSE06": 0.54}}], "other_atoms_within_4_Å": {"columns": "the atom (and its neighbours), its distance from the defect in Å, C_Q in MHz in the perfect film in r²SCAN, the same here in r²SCAN, LAK and HSE06, and η here in r²SCAN", "rows": ["In 17 (5 O, was 6 O) 2.23 -212 295 291 312 0.49", "O 112 (InGa2) 2.45 6.75 3.00 2.67 3.20 0.59", "In 20 (5 O) 2.56 141 356 351 377 0.41", "O 144 (In3Zn) 2.58 1.86 1.88 1.83 1.90 0.90", "O 155 (In3Ga) 2.70 1.33 -1.88 -1.87 -1.86 0.49", "O 157 (In3) 3.05 5.92 5.54 5.07 5.86 0.07", "Ga 39 (4 O) 3.32 17.9 -10.0 -10.1 -10.4 0.66", "O 138 (In3Zn) 3.35 2.74 2.21 2.13 2.24 0.73", "O 103 (In3) 3.35 5.31 5.88 5.40 6.20 0.81", "O 122 (In2Zn2) 3.41 -2.79 -3.37 -3.21 -3.48 0.51", "O 161 (Ga2Zn) 3.43 5.96 5.86 5.39 6.06 0.31", "O 114 (In2Ga) 3.45 -4.36 4.01 3.74 4.16 0.62", "O 74 (In2Ga) 3.62 5.33 5.29 4.86 5.55 0.58", "Zn 56 (3 O) 3.67 50.7 51.6 52.3 52.5 0.68", "Ga 46 (4 O) 3.68 9.6 12.7 12.7 13.2 0.55", "O 118 (InGaZn) 3.78 3.83 3.84 3.57 4.00 0.39", "In 13 (5 O, was 4 O) 3.80 -100 161 157 170 0.54", "In 7 (6 O) 3.88 242 -227 -225 -238 0.53"]}, "run_times": ["r²SCAN ground state, with core levels and field gradients, in VASP, 2 runs (167 to 168 atoms): 1,042 to 1,453 s each on 16 vCPUs (AMD EPYC, Intel Xeon).", "LAK ground state, with core levels and field gradients, in VASP (167 atoms): 1,189 s on 16 vCPUs (Intel Xeon).", "HSE06 ground state, with core levels and field gradients, in VASP (167 atoms): 3,117 s on 16 vCPUs (Intel Xeon)."]}